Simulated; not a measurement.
{"formula": "Rb6U2Mo4O21", "space_group": "P-1", "property": "relaxed structure and formation energy", "method": {"name": "r²SCAN", "program": "dft", "known_error": "On compounds of Pa to Cm in our tests, with or without rVV10, it missed over 50 measured formation enthalpies by 0.07 to 0.08 eV per atom and 147 volumes by 2.2% on average. Its competing phases and elements may have used any of our builds. Put on one zero, their energies agreed within 0.13 meV per atom in nine of ten, but about one magnetic run in fifty ended in another state."}, "notes": ["The values with spin–orbit coupling rest on a further run, with no atom moved. All the others leave it out. With Pa to Cm we haven't tested the coupling's effect on the formation energy against measurement, and it can differ much between functionals and between programs.", "The hull is built from a list of measured and predicted phases of these elements, in the same method. Most of those were relaxed by a learned potential and then loosely by DFT, which in a few left the potential's cell as it was.", "In our tests the cohesive energies of 22 transition metals missed by 0.4 eV per atom on average, and a compound carries its elements' errors in proportion.", "In our tests the cohesive energies of Th to Cm missed by up to 1 eV per atom.", "A label such as Rb1 counts that element's sites, in the structure's order.", "The formation energy is relative to bcc Rb, α-U, bcc Mo and O₂ molecules.", "Our list of phases has no other structure of this formula, so none was compared.", "Uranium has no stable isotope, so this crystal is radioactive.", "Where empty 5f levels set the gap, that in r²SCAN can be far narrower than a hybrid functional's, and we haven't tested it against measurement.", "With spin–orbit coupling a gap in r²SCAN is usually too narrow, so it needn't be nearer the real one than the gap without."], "caution": "Some of these results are doubtful; see the notes after them.", "values": {"formation_energy_eV_per_atom": -2.528, "energy_above_hull_meV_per_atom": 0, "cohesive_energy_eV_per_atom": 5.49, "band_gap_eV": 2.59, "gap_is_direct": true, "least_direct_gap_eV": 2.59, "density_g_per_cm3": 4.76, "volume_Å3_per_atom": 18.08, "magnetic_order": "none", "formation_energy_with_spin_orbit_eV_per_atom": -2.536, "band_gap_with_spin_orbit_eV": 2.17, "least_direct_gap_with_spin_orbit_eV": 2.17, "dimensions_of_bonding": 3, "is_polar": false, "nearest_neighbours_Å": {"Mo–O": 1.73, "U–O": 1.81, "Rb–O": 2.77}, "neighbours": {"Rb1": "9 O (8 at 2.79 to 3.07 and 1 at 3.58 Å) [2 more O at 3.86 to 3.96 Å]", "Rb2 and Rb5": "9 O at 2.80 to 3.55 Å [1 more O at 3.67 to 3.77 Å]", "Rb3": "8 O at 2.90 to 3.11 Å [1 more O at 3.66 Å]", "Rb4": "8 O (6 at 2.77 to 3.03 and 2 at 3.41 to 3.46 Å) [distorted RbO₈ cube; 2 more O at 4.08 to 4.12 Å]", "Rb6": "11 O at 2.78 to 3.61 Å [1 more O at 3.84 Å]", "U1 and U2": "7 O (2 at 1.81 to 1.83 and 5 at 2.18 to 2.44 Å, the nearest two 173 to 174° apart) [distorted UO₇ pentagonal bipyramid]", "Mo1": "5 O (4 at 1.73 to 1.80 and 1 at 2.80 Å) [MoO₄ tetrahedron, angles 106 to 113°]", "Mo2, Mo3 and Mo4": "4 O at 1.74 to 1.79 Å [MoO₄ tetrahedron, angles 105 to 113°]", "O1, O11 and O21": "1 Mo at 1.76 Å and 4 Rb at 2.91 to 3.35 Å", "O2": "1 U at 1.83 Å and 4 Rb at 2.90 to 3.41 Å", "O3": "1 Mo at 1.80 Å, 1 U at 2.37 Å and 2 Rb at 2.80 and 3.58 Å", "O4": "1 U at 1.81 Å and 2 Rb at 2.82 and 3.49 Å", "O5, O9, O14, O16, O18 and O20": "1 Mo at 1.78 to 1.79 Å, 1 U at 2.36 to 2.44 Å and 2 Rb at 2.89 to 3.28 Å", "O6": "2 U at 2.18 Å (155° apart), 1 Mo at 2.80 Å and 1 Rb at 3.07 Å", "O7": "1 Mo at 1.73 Å and 1 Rb at 2.77 Å", "O8": "1 Mo at 1.80 Å, 1 U at 2.37 Å and 1 Rb at 2.83 Å", "O10": "1 Mo at 1.74 Å and 4 Rb (2 at 3.02 to 3.03 and 2 at 3.55 to 3.61 Å)", "O12": "1 U at 1.82 Å and 2 Rb at 2.79 and 2.93 Å", "O13": "1 Mo at 1.75 Å and 3 Rb (1 at 3.05, 1 at 3.07 and 1 at 3.49 Å)", "O15": "1 U at 1.83 Å and 4 Rb (2 at 2.90 to 3.02 and 2 at 3.43 to 3.46 Å)", "O17 and O19": "1 Mo at 1.75 Å and 3 Rb at 2.78 to 3.21 Å"}, "shortest_distances_of_other_pairs_Å": {"U–Mo": 3.63, "Rb–Mo": 3.64, "Rb–Rb": 3.76, "Rb–U": 3.92, "Mo–Mo": 3.96}, "lowest_mixture_of_other_formulas": [{"formula": "Rb6UMo4O18", "space_group": "C2/c", "share_of_atoms": 0.586, "formation_energy_eV_per_atom": -2.42, "structure_is_from": "the Materials Project"}, {"formula": "Rb2UMo2O10", "space_group": "P2_1/c", "share_of_atoms": 0.303, "formation_energy_eV_per_atom": -2.538, "structure_is_from": "the Materials Project"}, {"formula": "Rb2U2O7", "space_group": "Imma", "share_of_atoms": 0.111, "formation_energy_eV_per_atom": -3.064, "structure_is_by_analogy": true}], "energy_above_that_mixture_meV_per_atom": -1}, "structure": {"cell": {"a": 10.151, "b": 10.174, "c": 13.246, "alpha": 76.83, "beta": 76.2, "gamma": 65.18}, "sites": [["Rb", "2i", 0.0329, 0.281, 0.4305], ["Rb", "2i", 0.1143, 0.333, 0.7764], ["Rb", "2i", 0.1997, 0.9454, 0.9403], ["Rb", "2i", 0.3023, 0.5475, 0.0638], ["Rb", "2i", 0.4147, 0.1353, 0.2199], ["Rb", "2i", 0.4465, 0.725, 0.4308], ["U", "2i", 0.0875, 0.9435, 0.2685], ["U", "2i", 0.2963, 0.6629, 0.7317], ["Mo", "2i", 0.0506, 0.2883, 0.0927], ["Mo", "2i", 0.2605, 0.5, 0.3765], ["Mo", "2i", 0.309, 0.0442, 0.5954], ["Mo", "2i", 0.4777, 0.2361, 0.8631], ["O", "2i", 0.0144, 0.7529, 0.0029], ["O", "2i", 0.081, 0.8696, 0.157], ["O", "2i", 0.0937, 0.5993, 0.8177], ["O", "2i", 0.1087, 0.9998, 0.3816], ["O", "2i", 0.1135, 0.1207, 0.6314], ["O", "2i", 0.1085, 0.8643, 0.7659], ["O", "2i", 0.1588, 0.3862, 0.0295], ["O", "2i", 0.171, 0.1227, 0.1605], ["O", "2i", 0.1796, 0.6951, 0.3612], ["O", "2i", 0.1896, 0.4322, 0.5007], ["O", "2i", 0.2142, 0.4379, 0.2813], ["O", "2i", 0.247, 0.6503, 0.6121], ["O", "2i", 0.3519, 0.0879, 0.4596], ["O", "2i", 0.354, 0.8482, 0.2214], ["O", "2i", 0.3681, 0.6659, 0.8454], ["O", "2i", 0.3735, 0.85, 0.6343], ["O", "2i", 0.377, 0.1201, 0.667], ["O", "2i", 0.3761, 0.401, 0.7851], ["O", "2i", 0.3824, 0.1198, 0.8988], ["O", "2i", 0.4551, 0.4463, 0.3632], ["O", "2i", 0.4819, 0.7274, 0.0268]], "relaxed_in": "r²SCAN", "before_relaxation": {"source": "a calculated one from the Materials Project", "space_group": "P-1", "cell": {"a": 10.354, "b": 10.363, "c": 13.633, "alpha": 76.86, "beta": 76.36, "gamma": 64.85}, "sites": [["Rb", "2i", 0.0288, 0.2777, 0.4353], ["Rb", "2i", 0.1194, 0.3353, 0.7769], ["Rb", "2i", 0.2013, 0.9465, 0.9419], ["Rb", "2i", 0.3, 0.5471, 0.0618], ["Rb", "2i", 0.4102, 0.1326, 0.2232], ["Rb", "2i", 0.4454, 0.7265, 0.4325], ["U", "2i", 0.0849, 0.9447, 0.2678], ["U", "2i", 0.2974, 0.6647, 0.7319], ["Mo", "2i", 0.0482, 0.2879, 0.0955], ["Mo", "2i", 0.2604, 0.5017, 0.3721], ["Mo", "2i", 0.3061, 0.0436, 0.5972], ["Mo", "2i", 0.4831, 0.2379, 0.8604], ["O", "2i", 0.0093, 0.7543, 0.0025], ["O", "2i", 0.0774, 0.8761, 0.1556], ["O", "2i", 0.1021, 0.5987, 0.8195], ["O", "2i", 0.1071, 0.998, 0.3805], ["O", "2i", 0.1112, 0.121, 0.6351], ["O", "2i", 0.1105, 0.8643, 0.7612], ["O", "2i", 0.1565, 0.3858, 0.0377], ["O", "2i", 0.1661, 0.123, 0.1655], ["O", "2i", 0.1795, 0.6973, 0.3553], ["O", "2i", 0.1899, 0.4373, 0.4956], ["O", "2i", 0.2125, 0.4381, 0.2797], ["O", "2i", 0.2488, 0.6497, 0.6141], ["O", "2i", 0.3449, 0.0862, 0.4629], ["O", "2i", 0.3485, 0.8486, 0.2219], ["O", "2i", 0.3656, 0.6698, 0.8451], ["O", "2i", 0.3727, 0.8492, 0.636], ["O", "2i", 0.3777, 0.1201, 0.6647], ["O", "2i", 0.3807, 0.404, 0.7843], ["O", "2i", 0.387, 0.1229, 0.8946], ["O", "2i", 0.4553, 0.4443, 0.3591], ["O", "2i", 0.4781, 0.7264, 0.0298]]}}, "notes_on_the_results": {"notes": ["DFT reaches this structure both by itself and after a learned potential has taken the relaxation's first steps. No distortion of lower symmetry was looked for, except any that an order of spins or orbitals brings, so the crystal may be unstable against one.", "Through its 7 O, each U shares an edge with 1 Mo, and corners with 1 U and 3 Mo. Through its 5 O, Mo1 shares edges with 2 U. Through their 4 O, Mo2 to Mo4 each share corners with 2 U. That count leaves out Rb.", "The Rb₂U₂O₇ in the mixture lies 12 meV per atom below a measured form, which is in space group P2_1/c (COD 1529012).", "The relaxed crystal is itself among the listed phases, one from the Materials Project, and the Materials Project or the COD lists a sample in its space group.", "No moments survive from a start with parallel spins.", "The band gap is direct, at the zone-boundary point k = (0.5, 0.5, 0.5). The conduction bands are as low at the zone-boundary point k = (0.5, 0, 0), to within 0.01 eV. Here k is in the reciprocal axes of the conventional cell.", "Its band edges weren't searched for again with spin–orbit coupling, so its gap with that may be too wide."]}, "run_times": {"relaxation_and_ground_state": ["The learned potential PET-OMat, first guess at the structure, which DFT may not use (66 atoms): 16 s on 4 vCPUs (Intel Xeon).", "r²SCAN single point, 4 runs (66 atoms): from 21 s (8 k-points) to 45 s (12 k-points, spin-polarised) on 16 vCPUs, summing to 2.2 min.", "r²SCAN relaxation, 3 runs (66 atoms): from 1.7 min (12 k-points, 2 steps) to 7.9 min (12 k-points, 13 steps) on 16 vCPUs, summing to 14 min.", "r²SCAN single point with band energies, 2 runs (66 atoms, 12 k-points): 54 s (bands at 47 k-points) and 68 s (bands at 53 k-points) on 16 vCPUs.", "r²SCAN+SOC single point with band energies (66 atoms, 8 k-points, bands at 11 k-points): 2.2 min on 16 vCPUs (Intel Xeon).", "Together these used 5.4 vCPU-hours."]}}